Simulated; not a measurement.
{"formula": "Ba2VSi2O8", "space_group": "P4bm", "property": "electric field gradients and quadrupole couplings", "method": {"name": "r²SCAN+U (U = 1 eV on V)", "program": "dft", "known_error": "In our tests on 74 crystals, none a known magnet or with a U, 83 quadrupole couplings lay typically 10% from the measured ones, but small ones can be far off, and in four salts with nearly degenerate d orbitals Fe's Mössbauer splittings were mostly 1.6 to 3 times too large."}, "notes": ["The gradients are for atoms at rest. Vzz is the tensor's principal value of largest size. A coupling is the size of eQVzz/h, for the isotope's tabulated quadrupole moment Q (Stone, IAEA, INDC(NDS)-0833, 2021). A site's number counts its element's sites in the structure's order.", "The gradients are those of the magnetic state, whose order, uneven filling of the orbitals or slight distortion can give a site a gradient or an asymmetry that the structure's symmetry forbids. Where it makes a site's atoms differ, the largest is given. An NQR line leaves out the hyperfine field of that order, which would split it.", "The remaining notes are on the crystal's structure and ground state.", "r²SCAN+U can choose the wrong magnetic order, or give one to a crystal that really has none.", "A U can give moments to a compound with one d electron that really has none, as it does the metal SrVO₃, and VO₂, whose ions really pair."], "caution": "Some of these results are doubtful; see the notes after them.", "values": {"sites": {"Ba": {"Vzz_1e21_V_per_m2": -14.9, "asymmetry": 0.11, "isotope": "137Ba", "quadrupole_coupling_size_MHz": 85.0, "highest_NQR_line_MHz": 42.6}, "V": {"Vzz_1e21_V_per_m2": 10.5, "asymmetry": 0.0, "Vzz_axis": "along c (towards a neighbouring O)", "isotope": "51V", "quadrupole_coupling_size_MHz": 13.2, "highest_NQR_line_MHz": 2.83}, "Si": {"Vzz_1e21_V_per_m2": 2.96, "asymmetry": 0.91}, "O1": {"Vzz_1e21_V_per_m2": -0.68, "asymmetry": 0.0, "isotope": "17O", "quadrupole_coupling_size_MHz": 0.42, "highest_NQR_line_MHz": 0.126}, "O2": {"Vzz_1e21_V_per_m2": 7.08, "asymmetry": 0.25, "isotope": "17O", "quadrupole_coupling_size_MHz": 4.38, "highest_NQR_line_MHz": 1.3}, "O3": {"Vzz_1e21_V_per_m2": 4.06, "asymmetry": 0.1, "isotope": "17O", "quadrupole_coupling_size_MHz": 2.51, "highest_NQR_line_MHz": 0.752}, "O4": {"Vzz_1e21_V_per_m2": 5.74, "asymmetry": 0.79, "isotope": "17O", "quadrupole_coupling_size_MHz": 3.55, "highest_NQR_line_MHz": 0.972}}}, "structure": {"cell": {"a": 8.506, "c": 5.229}, "sites": [["Ba", "4c", 0.1717, 0.6717, 0], ["V", "2a", 0, 0, 0.461], ["Si", "4c", 0.3704, 0.8704, 0.4778], ["O", "2a", 0, 0, 0.7722], ["O", "2b", 0.5, 0, 0.3656], ["O", "4c", 0.3714, 0.8714, 0.7826], ["O", "8d", 0.0775, 0.2055, 0.3456]], "relaxed_in": "r²SCAN+U (U = 1 eV on V)", "starting_structure": "a measured one from the Crystallography Open Database"}, "ground_state": {"method": "r²SCAN+U", "program": "dft", "energy_above_hull_meV_per_atom": 0, "magnetic_order": "antiferromagnetic", "kind_of_order_is_decided_in_this_method": false}, "notes_on_the_results": {"notes": ["By Löwdin's projections, V's d orbitals hold 3.20 electrons, and dxy + dx²−y² − (dxz + dyz)/2 − dz² is +0.42, with z along the axis of Vzz. These counts move charge from anions to cations, so they compare only between sites with like neighbours, and to about 0.03 electron. A positive imbalance makes Vzz more positive, but uneven p orbitals, which aren't counted, often outweigh it.", "Where the asymmetry is near 1, Vzz's sign and axis say little.", "The remaining notes are on the crystal's structure and ground state.", "The magnetic order is undecided, since the lowest states are too close to rank with confidence.", "The gap depends on the order: in r²SCAN+U and on the same k-points, another state, with a net moment of 1.0 μB per formula unit, has a gap that is 0.10 eV narrower.", "The electrons with a U may settle in several states, and this is the lowest that a search found in this cell."]}, "run_times": {"this_property": ["r²SCAN+U single point with electric field gradients (26 atoms, 90 k-points, spin-polarised): 27 s on 16 vCPUs (AMD EPYC).", "r²SCAN+U single point (26 atoms, 90 k-points, spin-polarised): 46 s on 16 vCPUs (AMD EPYC).", "Together these used 19 vCPU-minutes."]}}